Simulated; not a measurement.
{"formula": "ScMnAl", "space_group": "Amm2", "property": "magnetocrystalline anisotropy and orbital moments", "method": {"name": "r²SCAN with spin–orbit coupling, in the projected form, by second variation, summed by tetrahedra, without the spins' canting", "program": "dft", "known_error": "On 20 ferromagnetic metals in our tests, given their measured structures and orders, it had the measured easy direction for 16 and the anisotropy constant within a factor of two for 10, but another order can reverse its sign. r²SCAN has no unique form for spins that can tilt. On 60 random magnets with small cells, in the DFT code but with smearing, older PAW data and coarser k-meshes, the spin–orbit part in its multicollinear form, which we trust less, differed from the projected form's by a median of 21%, and had the other sign for 6."}, "notes": ["These values belong to the calculated collinear order, which may well not be the real one, and another order would have others.", "The anisotropy field is 2K/M, the magnetic hardness is √(K/μ₀M²), and the bound on the energy product is for a coercivity as large as that field.", "The anisotropy is for 0 K, and includes the dipolar energy. We haven't tested the orbital moments against measurements.", "The remaining notes are on the crystal's structure and ground state.", "r²SCAN can give a metal moments that are too large, or that the real one lacks, and can choose the wrong order.", "r²SCAN's large moments on Mn made several metals' volumes over 5% too large in our tests."], "caution": "The crystal's structure or ground state is in some doubt; see the notes after the results.", "values": {"anisotropy_constant_MJ_per_m3": 0.13, "anisotropy_energy_meV_per_magnetic_atom": 0.043, "easy_axis": "b", "hard_axis": "c", "direction_is_clear_of_the_k_point_error": true, "anisotropy_field_T": 1.0, "magnetic_hardness_parameter": 1.28, "bound_on_the_energy_product_kJ_per_m3": 20, "spin_magnetisation_T": 0.32, "orbital_moments_μB": {"spins along b": {"Mn1": 0.011, "Mn2": 0.013, "Mn3": 0.009}, "spins along a": {"Mn1": 0.013, "Mn2": 0.019, "Mn3": 0.008}}}, "structure": {"cell": {"a": 8.582, "b": 5.382, "c": 9.067}, "sites": [["Sc", "4c", 0.1779, 0, 0], ["Sc", "4c", 0.3097, 0, 0.3319], ["Mn", "2a", 0, 0, 0.5013], ["Mn", "2b", 0.5, 0, 0.832], ["Mn", "4d", 0, 0.2427, 0.2583], ["Al", "4c", 0.2442, 0, 0.67], ["Al", "4e", 0.5, 0.2429, 0.0779]], "relaxed_in": "r²SCAN", "starting_structure": "a calculated one from the Alexandria database"}, "ground_state": {"method": "r²SCAN", "program": "dft", "energy_above_hull_meV_per_atom": 23, "magnetic_order": "ferrimagnetic", "kind_of_order_is_decided_in_this_method": false}, "notes_on_the_results": {"notes": ["In the calculated order, spins are opposed in all of the Mn1–Mn3 pairs at 2.56 Å and in none of the Mn3–Mn3 pairs at 2.61 Å. An element's sites are numbered as they come in the structure. The real crystal's pattern can be another.", "Spin–orbit coupling is added to the collinear state by second variation. In r²SCAN the spin moments within atomic spheres are Sc1 −0.19, Sc2 −0.24, Mn1 −3.35, Mn2 3.46, Mn3 3.39, Al2 −0.04 μB.", "The easiest direction is b. Spins along a cost 0.043 meV per magnetic atom more, and along c, the hardest, 0.121. The barrier between the first two is K = 0.133 MJ/m³, to within about 0.012 from the k-points and how they are summed.", "In meV per magnetic atom, the energy along a less that along b is made of +0.0279 from spin–orbit coupling in second variation with smearing, −0.0001 from removing the smearing and +0.0155 from the dipolar fields between the atoms (without a sample's shape). Half the change in each element's spin–orbit energy is Sc −0.0033, Mn +0.0352, Al −0.0039. That splits what two elements cause together equally between them, and would add up to the first part if second order were exact.", "Orbital moments are means over a site's atoms, projected on orthogonalised (Löwdin) atomic orbitals, in second variation, and positive where parallel to the atom's spin.", "The dipolar part is summed over the spin density of the run without spin–orbit coupling. It leaves out each atom's field on itself, taking an atom to be all the points that lie nearest to it. With touching spheres as the atoms, it would be +0.0126 meV per magnetic atom, in place of +0.0155.", "In its projected form, r²SCAN sees the spin density only along the direction that is being tested, so a tilt of the spins away from that direction has no exchange field. Symmetry lets the spins cant when they lie along some of these directions. The projected form leaves out the energy of that canting, which can exceed the whole anisotropy, and reverse its sign.", "The finest k-mesh has 1,440 points. The directions' energies are summed on it by tetrahedra, which have no smearing but converge more slowly with the k-mesh. The density, the spin and orbital moments and the elements' shares have a Gaussian smearing of 0.1 eV. The PAW data and the cutoff, of 528 eV, are the defaults of the DFT code.", "The remaining notes are on the crystal's structure and ground state.", "The crystal lies 23 meV per atom above another structure of this formula, one from our own calculations in space group P4_122.", "The magnetic order is undecided, since the lowest states are too close to rank with confidence."]}, "run_times": {"this_property": ["r²SCAN single point (12 atoms, 180 k-points, spin-polarised): 67 s on 4 vCPUs (Intel Xeon).", "NumPy and SciPy, dipolar sum over the spin density: 10 s on 4 vCPUs (Intel Xeon).", "r²SCAN single point with force-theorem magnetic anisotropy, continued from the converged state (12 atoms, 180 k-points, 1,440-point k-mesh for the non-self-consistent bands, spin-polarised): 7.6 min on 4 vCPUs (Intel Xeon).", "Together these used 36 vCPU-minutes."]}}